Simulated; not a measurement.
{"material": "amorphous Al₃₈Nb₃₀Mg₁₈Hf₁₄ oxide", "nominal_atomic_percent": {"Al": 13.67, "Hf": 5.04, "Mg": 6.47, "Nb": 10.79, "O": 64.03}, "how_its_cells_were_made": "The learned potential PET-MAD-S 1.6 cooled 6 melts of about 98 atoms (starting temperature 3500 to 4000 K) at 77 to 88 K/ps, with its pressure corrected to DFT's, to 45% of their starting temperature, and then to 300 K in a few ps. VASP, in r²SCAN+rVV10 without spin, then relaxed each glass's atoms and volume at 0 K. Springs kept the hot anions from pairing. So fast a quench leaves more disorder than a real glass has, and the composition may really crystallise or unmix.", "cells": 6, "density": {"method": "The volume that VASP's r²SCAN+rVV10 gave after the learned potential's quench.", "known_error": "It was 4% from the measured density (root mean square) in 45 oxide glasses and dense films.", "g_per_cm3": 4.69}, "thermal_conductivity": {"method": "Calculated by the harmonic theory of Allen and Feldman, in r²SCAN+rVV10 without spin, by our plane-wave PAW DFT code. That relaxed each cell's atoms again at its volume, to 0.003 eV/Å, and found its force constants by perturbation theory, at 500 eV and Γ. They were interpolated to 4×4×4 wavevectors, with the long-ranged forces of the Born charges. A mode's diffusivity sums its couplings to the others by the heat flux, and we gave that sum's delta function a Gaussian's standard deviation of 1.3 meV, which is four spacings of the lower half of the modes. The modes have Bose–Einstein statistics, and the structure is frozen at every temperature. Anharmonicity, the long free paths of sound waves, any electrons' heat and a film's interfaces are left out.", "known_error": "It usually reads low, and it failed its check on films. For about 55 bulk oxide glasses at room temperature, it gave a median 0.8 of the measured value, and 0.65 to 1.1 for eight in ten. About a quarter of those were measured as diffusivities, which we multiplied by our own heat capacities. For 19 oxide and nitride films the median was 0.8 too, but that range was 0.5 to 1.6, and it predicted the changes between one laboratory's films no better than assuming none. In–Zn and In–Ga–Zn oxides read 0.45 to 0.75, and no oxide of Hf or Zr could be checked. Other temperatures are nearly unchecked, and the cold values can be much lower still, as Si₃N₄'s was at 100 K.", "numerical_tests": "In tests on three to fourteen oxide cells each, other k-points, a higher cutoff or HSE06 moved the value at 300 K by under 2%. Twice the atoms moved Al₂O₃'s by 2%, and SiO₂'s by −1 ± 8%. VASP's force constants, with our own sum, agreed within 3% in two cells.", "at_300_k_w_per_m_k": 0.92, "its_standard_error_over_the_cells": 0.03, "by_cell_at_300_k_w_per_m_k": {"1": 0.851, "2": 0.948, "3": 0.838, "4": 0.991, "5": 0.99, "6": 0.904}, "thermal_diffusivity_at_300_k_mm2_per_s": 0.385, "by_temperature_w_per_m_k": {"100 K": 0.416, "150 K": 0.603, "200 K": 0.742, "250 K": 0.845, "300 K": 0.92, "400 K": 1.02, "500 K": 1.07, "600 K": 1.11}}, "minimum_thermal_conductivity": {"method": "Cahill and Pohl's formula, for comparison, with the speeds of sound from Voigt's averages of VASP's r²SCAN+rVV10 elastic constants. For those a learned potential proposed how the ions follow a strain.", "known_error": "For about 75 oxides and nitrides, the value at 300 K was a median 1.0 times the measured one, and 0.7 to 1.6 for eight in ten. Such cells' Young's moduli average about a fifth under the measured ones, so the speeds are probably a tenth low.", "longitudinal_and_transverse_speeds_km_per_s": [5.73, 3.08], "at_300_k_w_per_m_k": 1.1, "at_high_temperature_w_per_m_k": 1.2}, "thermodynamics": {"method": "Our harmonic sums over the same r²SCAN+rVV10 modes of our DFT code, at constant volume.", "known_error": "They weren't checked against measurements. They leave out anharmonicity, expansion, the glass transition and the configurational entropy.", "heat_capacity_j_per_g_k": {"100 K": 0.185, "150 K": 0.295, "200 K": 0.385, "250 K": 0.456, "300 K": 0.51, "400 K": 0.581, "500 K": 0.623, "600 K": 0.65}, "vibrational_entropy_at_300_k_j_per_k_and_mole_of_atoms": 17.0, "zero_point_energy_mev_per_atom": 78.1}, "vibrations": {"method": "Our sums over the same harmonic r²SCAN+rVV10 modes and Allen–Feldman diffusivities of our DFT code, with the cells pooled. A participation ratio is 1 where all atoms share a mode's energy equally.", "known_error": "They weren't checked against measurements. In four cells of various glasses, VASP's wavenumbers agreed within about 5 cm⁻¹ (root mean square). So small a cell describes the lowest band poorly, and overstates a localised mode's participation ratio.", "columns": ["per cent of the modes", "their mean diffusivity in mm²/s", "per cent of the conductivity at 300 K", "their mean participation ratio at Γ", "per cent of the infrared intensity at Γ, by the Born charges of every cell"], "by_wavenumber_per_cm": {"0 to 50": [1.1, 1.13, 4.4, 0.21, 0.1], "50 to 100": [5.1, 0.596, 11.0, 0.23, 0.7], "100 to 150": [7.1, 0.477, 12.1, 0.31, 1.2], "150 to 200": [7.6, 0.434, 11.5, 0.4, 2.1], "200 to 250": [8.2, 0.416, 11.3, 0.44, 3.9], "250 to 300": [8.2, 0.389, 10.2, 0.44, 5.7], "300 to 350": [7.7, 0.368, 8.6, 0.43, 6.5], "350 to 400": [6.9, 0.342, 6.6, 0.41, 7.0], "400 to 450": [6.6, 0.307, 5.3, 0.4, 6.9], "450 to 500": [6.3, 0.276, 4.3, 0.35, 8.1], "500 to 550": [5.8, 0.261, 3.4, 0.32, 8.9], "550 to 600": [5.4, 0.253, 2.8, 0.3, 10.3], "600 to 650": [4.3, 0.263, 2.1, 0.26, 9.8], "650 to 700": [4.2, 0.275, 1.9, 0.25, 7.2], "700 to 750": [3.8, 0.273, 1.5, 0.26, 7.6], "750 to 800": [3.4, 0.277, 1.2, 0.24, 4.9], "800 to 850": [3.1, 0.253, 0.9, 0.19, 3.0], "850 to 900": [2.3, 0.23, 0.5, 0.16, 2.9], "900 to 950": [2.0, 0.205, 0.4, 0.09, 2.5], "950 to 1000": [0.9, 0.125, 0.1, 0.05, 0.7]}}, "dielectric_response": {"method": "Perturbation theory in r²SCAN+rVV10 by our DFT code, on a shifted 2×2×2 mesh, with the ions' part from the harmonic modes at Γ. One soft mode can dominate that part in a cell, so these are medians over every cell.", "known_error": "These weren't themselves checked against measurements. In 356 oxide cells both constants were a median 2% above those of a method in VASP, whose static constant erred by about 25% against measured oxides. That one was 1.6 to 1.8 times too high for five of nine films with much La or Zr, and only 0.4 to 0.6 of the four highest measured constants, those of Nb₂O₅, SrTa₂O₆, LaLuO₃ and a bismuth borate.", "electronic_dielectric_constant": 3.66, "static_dielectric_constant": 13.3, "mean_born_charges_e": {"Al": 3.01, "Hf": 4.75, "Mg": 2.22, "Nb": 5.31, "O": -2.14}}, "run_times": ["r²SCAN+rVV10 relaxation, perturbation theory with a field and Allen–Feldman sums in our DFT code, 6 runs (98 to 99 atoms): 437 to 621 s each on 16 vCPUs (AMD EPYC)."]}